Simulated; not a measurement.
{"formula": "MgCuAl2", "space_group": "Cmcm", "property": "pair of antisites", "of": {"defect": "Al and Mg on each other's sites", "charge": 0}, "method": {"name": "r²SCAN supercell, relaxed in a fixed cell", "program": "dft", "known_error": "It wasn't checked against measurement; in our tests larger cells changed it by up to 0.52 eV, and may change it by more where the two atoms aren't neighbours or leave their sites."}, "notes": ["Two nearby atoms of unlike elements, from among Al, Cu and Mg, were exchanged in a supercell of 64 atoms that repeats every 10.6 Å, and all atoms were relaxed in the fixed cell."], "structure": {"cell": {"a": 3.989, "b": 9.224, "c": 7.052}, "sites": [["Mg", "4c", 0, 0.0653, 0.25], ["Cu", "4c", 0, 0.7807, 0.25], ["Al", "8f", 0, 0.3548, 0.0554]], "relaxed_in": "r²SCAN", "starting_structure": "a measured one from the Crystallography Open Database"}, "values": {"energy_to_exchange_two_nearby_atoms_eV": 0.93}, "ground_state": {"method": "r²SCAN", "program": "dft", "energy_above_hull_meV_per_atom": 0, "magnetic_order": "none"}, "notes_on_the_results": {"notes": ["The cheapest pair that stays exchanged is Al–Mg (3.00 Å), whose exchange takes 0.93 eV.", "The mean distance to the atoms that were nearest to each site goes from 2.57 to 2.64 Å with Mg on Al's site (3 Cu and 1 Al, which end at 2.58 to 2.82 Å) and from 2.75 to 2.64 Å with Al on Mg's site (3 Cu, which end at 2.52 to 2.69 Å).", "A learned potential (PET-OMat) gave DFT its first guesses, and found no other low minimum by pushing the atoms around this pair, leaving aside any in which it goes back. Also relaxed: Al–Mg (3.03 Å), 0.02 eV higher; Al–Mg (3.10 Å), 0.02 eV higher; Al–Cu (2.49 Å), 0.23 eV higher; Al–Cu (2.52 Å), 0.25 eV higher. Part of that comparison is only on the relaxation's coarser k-points. Cu–Mg (2.82 Å) doesn't count, since on relaxing one of the two atoms goes back to its own site. A further pair was relaxed only with that potential, which puts Cu–Mg (2.63 Å) higher, though it can misrank them."]}, "run_times": {"this_property": ["The learned potential PET-OMat, relaxations of a supercell with an antisite pair (64 atoms, 7 defect positions): 54 s on 16 vCPUs (AMD EPYC).", "r²SCAN relaxation in a fixed cell, 7 runs (64 atoms, 16 k-points): from 30 s (4 steps) to 84 s (14 steps) on 16 vCPUs (AMD EPYC), summing to 4.9 min.", "r²SCAN single point, 15 runs (64 atoms): from 44 s (16 k-points, spin-polarised) to 2.5 min (128 k-points) on 16 vCPUs (AMD EPYC), summing to 18 min.", "r²SCAN single point, 2 runs (8 atoms): 6 s (128 k-points) and 22 s (1,024 k-points) on 4 vCPUs (AMD EPYC).", "Together these used 6.5 vCPU-hours.", "Its runs, timed or not, include those on the perfect crystal."]}}